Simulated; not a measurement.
{"fragment": "N2O", "formula": "N2O", "covered_by": "Cl*, 10 in the cell, or 8.9 a nm²", "face": "Mo(110)", "about": "Part of a network of reactions for the thermal atomic layer deposition of Mo on itself. The slab was cut from the crystal at rev-vdW-DF2's lattice (a = 3.149 Å), and is 6.7 Å thick, with its lowest 50% of atoms held. In rev-vdW-DF2's tests of this slab with Cl, CO and an adatom, a finer k-mesh than the energies' moved an energy of adsorption by up to 0.03 eV (1.5%), a wider cell (where the site was the same) by 0.02 eV (0.8%), and more held layers by 0.02 eV (0.9%), where the percentages are of those energies' mean size. ", "method": "Plane-wave PAW DFT in our DFT code. rev-vdW-DF2 made the structures and vibrations, from starts that learned potentials proposed, and r²SCAN+rVV10, optB88-vdW and RPBE are single points on those structures. optB88-vdW is close kin to rev-vdW-DF2, so their agreement shows little. RPBE has no dispersion, so it binds large fragments too weakly, to the slab and to each other. A star marks what is adsorbed. Energies are electronic, with no zero-point energy unless they say so. PET-MAD ran with D3 dispersion. The slab is Mo64, with its lowest 32 atoms held, in a cell of 1.12 nm² by 25 Å, with a dipole correction. Its k-mesh is 2×2 shifted for structures and 3×3 for energies, which are extrapolated from a Gaussian smearing of 0.2 eV. Each energy had a search for lower electronic states. rev-vdW-DF2's also tested for a magnet, and the other methods have spin only where it found one. In a bond or a structure the slab's atoms are marked (s) and the layer's (l), and z is from the slab's highest atom under the layer alone. Atoms count as bonded within 1.22 times the sum of their covalent radii plus 0.1 Å, and hollows of different stacking aren't told apart. Wavenumbers are with the slab held still, so by the reduced mass the stretch of a bond to one of its atoms is too low, by up to about half where that atom is much the lighter. The layer is held still too, so the stretch of a heavy atom's bond to one of its light atoms can be several times too low. The layer's copies are spectators, and whatever the equation names is added to them. Every structure has that same count, which stay whole on the slab but are arranged anew, and its energy is taken against the layer alone, as its own search arranged it, which needn't be the lowest way. What is added can squeeze the spectators into the rest of a small cell, which can cost more than on a wide face at this coverage. Only a metal atom that is added, bare or in a complex, may bond to spectators, and not if one of its ligands is their like. Any other bond to one counts as another species, and so as another step. Whether such a layer would form, or last at a process's temperature, isn't tested here.", "the_layer_alone_in_rev-vdW-DF2": {"copies_by_their_bonds": {"Cl to 3 Mo": 10}}, "known_errors": ["Against 9 binding energies of H, O and small molecules on Ru, Rh and Ir, derived from measurements, the mean absolute error was 0.33 eV (29% of the mean size) in rev-vdW-DF2, 0.49 (43%) in r²SCAN+rVV10, 0.33 (29%) in optB88-vdW and 0.29 (25%) in RPBE. In rev-vdW-DF2, all of them were too strong. RPBE's error is mostly that of NH₃ and two alkanes, which it binds too weakly or not at all. In rev-vdW-DF2, 7 differences between them of over 0.2 eV (0.61 on average) were 25% off, and 100% had the right sign. So rev-vdW-DF2 missed our pass mark (0.2 eV and 25%, with differences under 50% off and 85% right in sign). Trends between faces are barely tested. No measured case had a halogen, a precursor or a large ligand, or was on Mo or a compound.", "That check is of clean faces. Among spectators only two values were checked, water's binding among O on Ru and CO's barrier to burning among O on Rh (with 0.44 of a layer, against the measured 0.5), and the mean absolute error was 0.18 eV (20% of the mean size) in rev-vdW-DF2, 0.33 (37%) in r²SCAN+rVV10, 0.18 (21%) in optB88-vdW and 0.27 (30%) in RPBE. These are too few for a pass.", "A lower arrangement may exist. A fragment that is no step's reactant has seldom had such a start.", "Of 161 random states and tops on covered faces, a search twice as long from another seed found one lower by over 0.1 eV for 29 (18%), by 1.12 eV at most, and only a higher one for 25. It found one for 1 of the 2 that had none.", "In 14 random cases with no spin in the narrower cells, VASP's r²SCAN+rVV10 gave the saddles' heights over their two ends within 0.008 eV of this program's on average (1.0% of their mean size), and 0.04 eV at worst."], "search": "The learned potential PET-MAD relaxed 56 starts, and then 32 changes to the lowest. The starts brought the free molecule down onto the layer or into a hole in it, or took its poses from the clean face, so a lower form may lie behind a barrier. Some were set aside, as it broke up (5 starts). Another learned potential relaxed the lowest again. DFT relaxed 7 of the proposed structures. The given state is from one that was taken from the path of a step.", "reaction": "N2O(g) → N2O*", "its_energy_eV": {"covered": {"rev-vdW-DF2": -1.04, "r²SCAN+rVV10": -1.25, "optB88-vdW": -0.98, "RPBE": 0.33, "range": "1.58 eV, 176% of their mean size (0.27 eV without RPBE)", "signs": "differ, but only by RPBE's"}}, "entrance": {"about": "A rough estimate of what it costs to get through the layer. PET-MAD pressed the molecule through the layer onto the slab and lifted it off in several ways, and DFT relaxed only the highest point of the lowest one or two, with the height of its centre held and springs that keep its bonds from stretching far, which can raise it. A point whose layer then moved by over 0.8 Å is passed over, so the easiest way in may be lower. It lay 3.1 Å from the slab. That is no saddle, it includes any rearranging of the layer, and the factor has no entropy. The layer moved by up to 0.3 Å in that relaxation, so a point further in may lie higher.", "above_the_free_molecule_eV": {"rev-vdW-DF2": 0.46, "r²SCAN+rVV10": 0.38, "optB88-vdW": 0.46, "RPBE": 1.31, "range": "0.93 eV, 143% of their mean size (0.08 eV without RPBE)", "signs": "agree"}, "°C": [200, 300, 400], "log10_Boltzmann_factor": {"rev-vdW-DF2": [-4.9, -4.1, -3.5], "r²SCAN+rVV10": [-4.0, -3.3, -2.8], "optB88-vdW": [-4.9, -4.1, -3.5], "RPBE": [-13.9, -11.5, -9.8], "range": [9.9, 8.2, 7.0], "range_without_RPBE": [0.9, 0.8, 0.7]}}, "in_rev-vdW-DF2": {"bonded": "N to 3 Mo; N to 2 Mo", "bonds_to_the_slab_Å": {"N1–Mo(s)": [2.04, 2.07, 2.08], "N2–Mo(s)": [2.16, 2.6]}, "own_bonds_Å": {"N1–N2": 1.39, "N2–O3": 1.23}, "bader_charge_e": -1.23, "bader_charges_e": {"N1": -0.84, "N2": 0.07, "O3": -0.45}, "work_function_eV": {"the_layer_alone": 4.63, "with_it": 4.91}, "wavenumbers_cm-1": "101 198 308 446 465 534 731 890 1378", "to_the_nearest_spectators_Å": ["N2–Cl(l) 2.91", "N2–Cl(l) 3.04", "N1–Cl(l) 3.06"], "structure_Å": "N1 0.00 0.00 0.87; N2 0.92 -0.72 1.62; O3 0.89 -0.71 2.85; Mo(s) 1.31 0.96 -0.40; Mo(s) -0.49 -1.57 -0.39; Mo(s) -1.48 1.06 -0.04; Mo(s) 2.21 -1.63 0.14; Cl(l) 3.83 -0.73 1.80; Cl(l) -1.16 -2.93 1.73; Cl(l) -2.93 0.07 1.76"}, "notes": ["On the clean face it relaxed to N2* + O*."], "doubts": ["Some of these results are doubtful; see the notes after them."], "notes_on_the_results": {"doubts": ["In rev-vdW-DF2 1 of 7 starts of N2O* didn't stay as they were. The lowest of those became NO* + N*, 1.31 eV below the given state, which may be short-lived."]}, "run_times": ["a search for a fragment's layers with the learned potential PET-MAD (80 atoms): 1,005 s on 16 vCPUs (AMD EPYC).", "anneals by molecular dynamics, and relaxations with a learned potential, and not DFT (74 atoms): 76 s on one shared H100.", "relaxations with a learned potential, and not DFT, 2 runs (74 to 77 atoms): 2 s each on one shared H100.", "rev-vdW-DF2 relaxation of a slab in our DFT code, 12 runs (74 to 77 atoms): 46 to 401 s each on 16 vCPUs (AMD EPYC, Intel Xeon).", "rev-vdW-DF2 single point on a slab in our DFT code, with a search for lower electronic states, 5 runs (74 to 77 atoms): 24 to 1,530 s each on 16 vCPUs (AMD EPYC, Intel Xeon).", "a search for a fragment's poses with the learned potential PET-MAD (67 atoms): 565 s on 16 vCPUs (AMD EPYC).", "a search for a fragment's poses among spectators with the learned potential PET-MAD (77 atoms): 882 s on 16 vCPUs (Intel Xeon).", "r²SCAN+rVV10 single point on a slab in our DFT code, with a search for lower electronic states, 3 runs (74 to 77 atoms): 152 to 387 s each on 16 vCPUs (AMD EPYC, Intel Xeon).", "optB88-vdW single point on a slab in our DFT code, with a search for lower electronic states, 3 runs (74 to 77 atoms): 42 to 146 s each on 16 vCPUs (AMD EPYC, Intel Xeon).", "RPBE single point on a slab in our DFT code, with a search for lower electronic states, 3 runs (74 to 77 atoms): 38 to 41 s each on 16 vCPUs (AMD EPYC).", "rev-vdW-DF2 force constants of an adsorbate by finite differences in our DFT code (77 atoms): 256 s on 16 vCPUs (AMD EPYC).", "rev-vdW-DF2 relaxation with a molecule's height held in our DFT code, with the learned potential PET-MAD choosing the steps (77 atoms): 328 s on 16 vCPUs (Intel Xeon)."]}